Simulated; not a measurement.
{"formula": "TbPdAl", "space_group": "Pnma", "property": "relaxed structure and formation energy", "method": {"name": "r²SCAN", "program": "our DFT code", "known_error": "On compounds of trivalent lanthanides with 4f in the core in our tests, it missed measured volumes by 1.5% and five formation enthalpies by 0.1 eV per atom on average. Its competing phases and elements may have used one too. Put on one zero, their energies agreed within 0.13 meV per atom in nine of ten, but about one magnetic run in fifty ended in another state."}, "notes": ["A learned potential took the relaxation's first steps, and DFT finished it. No distortion of lower symmetry was looked for, except any that an order of spins or orbitals brings, so the crystal may be unstable against one.", "The hull is built from a list of measured and predicted phases of these elements, in the same method. Most of those were relaxed by a learned potential and then loosely by DFT, which in a few left the potential's cell as it was.", "The states at the Fermi level are averaged over about 0.1 eV.", "Tb is calculated as trivalent, with its 4f electrons held in the core, so their moment and levels are left out. Its PAW file is pslibrary's, regenerated with an added f projector that was set by agreement with VASP.", "Holding 4f in the core leaves false steps in formation energy from one lanthanide to the next. The energy above the hull mostly cancels these steps. A frozen 4f shell overstates the lanthanides' contraction. In our r²SCAN tests against measured cells, insulators' volumes were typically 2% too large with Pr or Nd and 1 to 2% too small with Dy to Tm, against 0.5% too large with Y, La or Lu."], "values": {"formation_energy_eV_per_atom": -0.927, "energy_above_hull_meV_per_atom": 0, "band_gap_eV": 0.0, "states_at_fermi_level_per_eV_per_atom": 0.43, "unenhanced_sommerfeld_coefficient_mJ_per_K2_per_mol_of_atoms": 1.02, "density_g_per_cm3": 8.16, "volume_Å3_per_atom": 19.82, "magnetic_order_without_4f_moments": "none", "dimensions_of_bonding": 3, "is_polar": false, "nearest_neighbours_Å": {"Pd–Al": 2.59, "Tb–Pd": 2.83}, "neighbours": {"Tb": "5 Pd (1 at 2.83, 2 at 3.02 and 2 at 3.11 Å), 6 Al at 3.06 to 3.30 Å and 4 Tb (2 at 3.59 and 2 at 3.63 Å)", "Pd": "4 Al (1 at 2.59, 1 at 2.63 and 2 at 2.69 Å) and 5 Tb (1 at 2.83, 2 at 3.02 and 2 at 3.11 Å)", "Al": "4 Pd (1 at 2.59, 1 at 2.63 and 2 at 2.69 Å), 6 Tb at 3.06 to 3.30 Å and 2 Al at 3.11 Å [distorted cuboctahedron]"}, "lowest_mixture_of_other_formulas": [{"formula": "Tb2Pd2Al", "space_group": "Immm", "share_of_atoms": 0.556, "formation_energy_eV_per_atom": -0.909, "structure_is_by_analogy": true}, {"formula": "TbPdAl2", "space_group": "Cmcm", "share_of_atoms": 0.444, "formation_energy_eV_per_atom": -0.836, "structure_is_by_analogy": true}], "energy_above_that_mixture_meV_per_atom": -50}, "structure": {"cell": {"a": 6.909, "b": 4.446, "c": 7.742}, "sites": [["Tb", "4c", 0.0356, 0.25, 0.179], ["Pd", "4c", 0.2725, 0.25, 0.8811], ["Al", "4c", 0.1414, 0.25, 0.5622]], "relaxed_in": "r²SCAN", "before_relaxation": {"source": "a calculated one from the Materials Project", "space_group": "Pnma", "cell": {"a": 6.934, "b": 4.443, "c": 7.721}, "sites": [["Tb", "4c", 0.0327, 0.25, 0.1799], ["Pd", "4c", 0.2742, 0.25, 0.8829], ["Al", "4c", 0.1429, 0.25, 0.5634]]}}, "notes_on_the_results": {"notes": ["The formation energy is relative to hcp Tb (taken without spin, though weak 5d moments would lower it by about 20 meV per atom), fcc Pd (ferromagnetic in r²SCAN, unlike the real metal; the moments lower it by about 10 meV per atom) and fcc Al.", "Another structure of this formula, one from the Materials Project in space group P-62m, lies 12 meV per atom above the crystal.", "The relaxed crystal is itself among the listed phases, one from the Materials Project, and the Materials Project or the COD lists a sample in its space group.", "No lower state came from starting with parallel spins."]}, "run_times": {"relaxation_and_ground_state": ["The learned potential PET-OMat, first guess at the structure, which DFT may not use (12 atoms): 8 s on 4 vCPUs (AMD EPYC).", "Our DFT code, r²SCAN single point, 4 runs (12 atoms): from 11 s (144 k-points, light settings) to 19 s (144 k-points, spin-polarised, light settings) on 4 vCPUs (AMD EPYC), summing to 64 s.", "Our DFT code, r²SCAN single point (12 atoms, 400 k-points): 8 s on 16 vCPUs (AMD EPYC).", "Our DFT code, r²SCAN relaxation (12 atoms, 168 k-points, 5 steps): 10 s on 16 vCPUs (AMD EPYC).", "Our DFT code, r²SCAN single point with band energies (12 atoms, 200 k-points, bands at 176 k-points): 12 s on 16 vCPUs (AMD EPYC).", "Together these used 13 vCPU-minutes."]}}